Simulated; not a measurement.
{"formula": "MgTiIrAl", "space_group": "F-43m", "property": "point defect", "of": {"defect": "Ga on Al's site"}, "method": {"name": "DD-RSH-CAM supercell at one k-point, with the atoms held where r²SCAN left them after a search in PBEsol, and corrected for its size", "program": "VASP 6.6.1, with our DFT code for the band gap and the permittivities, and pydefect 0.10.1 for the correction"}, "notes": ["An electron that might trap itself beside it wasn't sought. Only the nearest neighbours are listed, so longer bonds may be left out.", "The remaining notes are on the crystal's structure and ground state.", "In an intermetallic compound, boride, carbide or silicide of a transition metal, the gap in r²SCAN can be too wide as well as too narrow."], "values": {"host_band_gap_eV": 1.44, "stable_charges": [0], "transition_levels": []}, "structure": {"cell": {"a": 6.215}, "sites": [["Mg", "4a", 0, 0, 0], ["Ti", "4c", 0.25, 0.25, 0.25], ["Ir", "4b", 0.5, 0.5, 0.5], ["Al", "4d", 0.75, 0.75, 0.75]], "relaxed_in": "r²SCAN", "starting_structure": "a calculated one from the Open Quantum Materials Database"}, "ground_state": {"method": "r²SCAN", "program": "our DFT code", "energy_above_hull_meV_per_atom": 7, "magnetic_order": "none"}, "notes_on_the_results": {"notes": ["Charges from +2 to −2 were calculated, in a supercell of 52 atoms whose images lie 9.8 Å apart. There, at one mean-value k-point, away from Γ, VASP relaxed 15 defect structures with PBEsol, and then, with r²SCAN, the best at each charge that the defect held. A relaxation stops, often at its first step in the second functional, once it is predicted to gain under 4 meV more in the first or 8 meV in the second, and that gain is counted. One that runs out of steps may have up to 50 meV left. The size correction (after Kumagai and Oba) uses a static permittivity of 36.", "VASP then ran DD-RSH-CAM on one of the defect's structures and on the perfect cell, with the atoms held. Those are the states that were stable in r²SCAN or might become so, and the hybrid hasn't tested any other charge. The valence-band top is the perfect cell's highest level, moved by r²SCAN's step from its k-point to the true top, and the gap of 1.4 eV is DD-RSH-CAM's by our DFT code. These values leave out spin–orbit coupling, which narrows the ground state's gap by 0.07 eV. DD-RSH-CAM's share of exact exchange falls from 100% at short range to 5% at long range, which is the inverse of the crystal's electronic permittivity, and is half way between at 0.3 Å. Where a band edge is made of d levels whose shell isn't full, DD-RSH-CAM's gap can be far too wide: by 1 to 3 eV in the monoxides from MnO to NiO (Liu et al., 2020, J. Phys.: Condens. Matter 32, 015502). In our tests it is 0.7 eV too wide in TiO₂, whose shell is empty, and in LiCoO₂, whose cobalt has no moment, it is 6.5 eV where HSE06 gives 4.2.", "The defect is neutral at every Fermi level, with no level found in the gap. No positive state was found to be stable in the gap. No negative state was found to be stable in the gap.", "Counting from the valence-band top, the study from r²SCAN's energies, in HSE06's gap of 1.6 eV, has no level in the gap.", "At a charge of 0, it has 4 Mg at 2.67 Å, 4 Ir at 2.72 Å and 6 Ti at 3.11 Å, where Al had 4 Mg at 2.69 Å, 4 Ir at 2.69 Å and 6 Ti at 3.11 Å."], "on_the_method": {"known_error": "This sort of defect wasn't checked systematically, but donors' levels deeper than 0.1 eV were 0.4 eV from measured ones on average, and anion vacancies' 0.2 eV."}}, "run_times": {"this_property": ["Our DFT code, r²SCAN DFPT permittivity and Born charges with their ground state (4 atoms, 7×7×7 k-mesh, further k-points of its own for the field's response): 12 s on 4 vCPUs (AMD EPYC).", "Our DFT code, RPA@r²SCAN dielectric matrix at one q-point with its ground state (4 atoms, 2×2×2 k-mesh, 539 empty bands, 150 eV screening cutoff): 7 s on 4 vCPUs (Intel Xeon).", "Our DFT code, DD-RSH-CAM single point (4 atoms, 6×6×6 k-mesh): 9 s on 16 vCPUs (AMD EPYC).", "Our DFT code, DD-RSH-CAM's screened stand-in single point with band energies (4 atoms, 6×6×6 k-mesh, bands at 2 k-points): 16 s on 16 vCPUs (Intel Xeon).", "Our DFT code, r²SCAN single point (4 atoms, 6×6×6 k-mesh): 4 s on 4 vCPUs (Intel Xeon).", "Our DFT code, HSE06 single point with band energies (4 atoms, 6×6×6 k-mesh, bands at 2 k-points): 13 s on 16 vCPUs (Intel Xeon).", "Our DFT code, r²SCAN single point with band energies (4 atoms, 7×7×7 k-mesh, bands at 4 k-points): 5 s on 4 vCPUs (Intel Xeon).", "Our DFT code, r²SCAN DFPT Γ-point phonons, permittivity and Born charges with their ground state (4 atoms, 7×7×7 k-mesh, further k-points of its own for the field's response): 17 s on 4 vCPUs (Intel Xeon).", "pydefect, finite-size charge corrections, 12 runs: 2 to 3 s each on 4 vCPUs (Intel Xeon), summing to 25 s.", "Its runs, timed or not, include those on the perfect crystal, and the semilocal search for the defect's structures."]}}